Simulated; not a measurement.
{"material": "amorphous Mo₆₈Ni₁₈P₁₄", "nominal_atomic_percent": {"Mo": 68.0, "Ni": 18.0, "P": 14.0}, "how_its_cells_were_made": "The learned potential PET-MAD-S 1.6 cooled 6 melts of about 100 atoms (starting temperature 2100 to 2500 K) at 23 to 27 K/ps, with its pressure corrected to DFT's, to 45% of their starting temperature, and then to 300 K in a few ps. VASP, in r²SCAN at one k-point, without spin, then relaxed each glass's atoms and volume at 0 K. So fast a quench leaves more disorder than a real glass has, and the composition may really crystallise or unmix.", "cell": "Number 1 of 6. One cell's values scatter about the glass's.", "atoms_in_the_cell": {"Mo": 68, "Ni": 18, "P": 14}, "structure": {"method": "A learned potential's quench, relaxed in r²SCAN by VASP.", "cubic_cell_side_angstrom": 11.29, "positions_angstrom": {"Mo": [[9.0, 3.01, 9.83], [10.31, 7.36, 9.1], [6.93, 5.37, 2.53], [9.83, 2.36, 7.21], [3.36, 8.15, 4.4], [1.84, 7.48, 2.13], [5.73, 7.9, 3.15], [2.09, 0.87, 2.03], [10.93, 9.15, 7.23], [4.93, 1.11, 2.7], [4.33, 7.42, 9.44], [2.53, 9.34, 8.46], [2.87, 2.27, 9.09], [3.24, 0.09, 4.36], [1.54, 10.27, 5.91], [9.02, 10.47, 1.94], [0.29, 7.83, 4.63], [10.75, 4.83, 9.16], [2.36, 8.48, 11.08], [7.72, 7.87, 1.61], [5.39, 0.24, 5.93], [0.98, 0.62, 8.05], [5.08, 2.49, 7.73], [10.92, 0.81, 0.04], [4.25, 6.9, 6.58], [5.69, 5.81, 0.36], [10.44, 10.21, 4.24], [9.36, 1.87, 4.39], [2.91, 5.76, 0.02], [8.91, 5.17, 7.19], [4.68, 3.48, 10.55], [3.49, 9.9, 1.9], [9.27, 1.99, 1.62], [1.72, 6.79, 8.78], [3.29, 4.36, 6.46], [7.8, 4.03, 5.12], [8.37, 10.58, 6.23], [2.32, 0.05, 10.59], [8.91, 7.81, 6.39], [10.79, 4.19, 0.43], [9.31, 9.05, 11.12], [7.41, 0.0, 3.88], [7.22, 0.63, 8.25], [0.33, 3.03, 2.71], [4.91, 5.14, 4.43], [0.87, 3.52, 7.21], [0.68, 1.58, 5.04], [6.69, 8.02, 10.36], [0.08, 6.96, 0.13], [6.28, 9.01, 5.69], [0.28, 9.58, 9.87], [4.74, 3.72, 1.91], [9.81, 0.09, 8.97], [6.24, 10.08, 1.12], [6.88, 6.55, 5.3], [2.82, 3.06, 3.8], [0.08, 6.18, 6.59], [2.1, 5.68, 4.53], [6.49, 5.08, 9.26], [2.86, 1.8, 6.26], [10.68, 4.16, 5.06], [2.0, 3.05, 0.47], [5.25, 2.66, 4.91], [7.32, 3.5, 0.54], [0.52, 9.88, 1.3], [5.57, 9.77, 8.31], [8.54, 5.87, 10.9], [9.35, 6.35, 4.3]], "Ni": [[5.84, 4.79, 6.87], [8.3, 8.76, 4.01], [7.09, 2.69, 3.05], [8.0, 0.82, 10.92], [8.36, 9.14, 8.45], [4.04, 6.23, 2.4], [3.66, 0.16, 7.97], [7.4, 1.71, 5.95], [4.69, 7.98, 0.73], [4.94, 0.72, 9.98], [3.87, 9.59, 6.37], [7.5, 3.24, 7.75], [9.19, 4.12, 2.85], [3.88, 5.03, 8.74], [0.04, 5.68, 2.75], [10.25, 8.08, 2.36], [6.37, 7.44, 7.74], [0.3, 2.47, 9.68]], "P": [[5.27, 10.15, 3.65], [1.79, 4.37, 9.62], [11.01, 0.65, 2.66], [8.09, 6.84, 8.75], [7.1, 1.01, 1.59], [6.63, 2.45, 9.72], [7.42, 10.28, 10.04], [1.56, 9.66, 3.49], [10.55, 0.16, 6.4], [4.41, 9.8, 10.58], [3.94, 1.53, 0.53], [1.95, 7.78, 6.5], [2.06, 4.88, 2.17], [9.41, 6.05, 1.79]]}}, "density": {"method": "The volume that VASP's r²SCAN gave after the learned potential's quench.", "known_error": "Against 31 measured amorphous metals it was 3% high on average, and its root-mean-square error in a change was 9%.", "g_per_cm3": 9.25}, "resistivity": {"method": "Calculated by the Kubo–Greenwood formula, in r²SCAN without spin, by our plane-wave PAW DFT code, at 500 eV on a shifted 3×3×3 mesh. The formula's delta function is broadened to a half-width of 0.1 eV at 1/e of its height. The conductivity is averaged over the axes. The structure is VASP's relaxed one, with no thermal motion, so the temperature enters only by the Fermi function. Spin–orbit coupling, localisation beyond the cell, and a real sample's impurities, voids and surfaces are left out.", "known_error": "It narrowly missed our bar on 93 measured amorphous metals with under 40% of Mn, Fe and Co. It was about 10% low on average, and the root-mean-square error of the logarithm was 26% (32% among films), against 53% for one constant. By a split made afterwards, the 71 that are based on transition metals give 21% against 28%, with 83% of clearly different pairs in the right order, where our bar is 85%. All ten that measure over 300 µΩ cm came out at 0.4 to 0.7 of that. Only one of the 93 held nitrogen, and none was a boride or phosphide of an early transition metal.", "cautions": ["Some of these results are doubtful; see the notes after them."], "at_300_k_microohm_cm": 143.0, "at_other_broadenings_microohm_cm": {"0.05 eV": 144.0, "0.2 eV": 140.0, "0.4 eV": 132.0}, "notes_on_the_results": {"cautions": ["In this cell, the program found no broadening at which the conductivity is level at 300 K.", "Among the checked alloys that were calculated at 100 to 200 µΩ cm, one constant did as well as this method (22%), so a small difference from another such alloy may not be real."]}}, "density_of_states": {"method": "Our sums over the same levels, in r²SCAN without spin, by our plane-wave PAW DFT code, each broadened by exp(−x²/s²) with s = 0.15 eV, and counting both spins.", "known_error": "It wasn't checked against measurements. A measured Sommerfeld coefficient is larger than the bare one, by the electrons' coupling to vibrations and spins.", "at_the_fermi_level_per_ev_and_atom": 0.73}, "run_times": ["r²SCAN ground state and Kubo–Greenwood sums in our DFT code (100 atoms): 242 s on 16 vCPUs (AMD EPYC)."]}